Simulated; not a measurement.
{"formula": "PtGa2I4Br4", "space_group": "C2/m", "property": "Bader charges", "method": {"name": "r²SCAN+rVV10, with Bader's analysis of the density", "program": "our DFT code", "known_error": "In our tests on over 100 crystals, our DFT code's and VASP's mean charges of an element differed by 0.01 e in the median, and by about 0.3 e at most, in perchlorates, where our DFT code's match a calculation with all the electrons."}, "notes": ["A Bader charge is not an oxidation state: in a salt it's usually smaller, and in an alloy it also counts how the atoms share the space.", "Our own script averages the atoms' charges, and gives any maximum of the density on a bond between two like atoms of a non-metal or metalloid to those atoms.", "The values leave out spin–orbit coupling.", "The remaining notes are on the crystal's structure and ground state.", "With spin–orbit coupling a gap in r²SCAN+rVV10 is usually too narrow, so it needn't be nearer the real one than the gap without."], "caution": "The crystal's structure or ground state is in some doubt; see the notes after the results.", "structure": {"cell": {"a": 13.214, "b": 7.891, "c": 7.337, "beta": 93.25}, "sites": [["Pt", "2a", 0, 0, 0], ["Ga", "4i", 0.214, 0, 0.3484], ["I", "8j", 0.1172, 0.2334, 0.1516], ["Br", "4i", 0.1624, 0, 0.6433], ["Br", "4i", 0.386, 0, 0.3278]], "relaxed_in": "r²SCAN+rVV10", "starting_structure": "a calculated one from the Open Quantum Materials Database"}, "values": {"mean_charges_e": {"Pt": 0.02, "Ga": 1.23, "I": -0.12, "Br": -0.5}, "mean_basin_volumes_Å3": {"Pt": 23.6, "Ga": 14.0, "I": 42.3, "Br": 39.7}}, "ground_state": {"method": "r²SCAN+rVV10", "program": "our DFT code", "energy_above_hull_meV_per_atom": 14, "magnetic_order": "none"}, "notes_on_the_results": {"notes": ["The remaining notes are on the crystal's structure and ground state.", "In our tests on crystals of molecules, so narrow a gap in r²SCAN+rVV10 was typically 25 to 40% narrower than HSE06's."]}, "run_times": {"this_property": ["Our DFT code, r²SCAN+rVV10 single point with Bader charges (11 atoms, 5×5×5 k-mesh): 21 s on 16 vCPUs (Intel Xeon)."]}}